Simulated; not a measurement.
{"property": "adsorption energy", "adsorbate": "H2", "adsorbate_name": "hydrogen", "adsorbate_formula": "H2", "surface": "a free monolayer of h-BN", "series": ["Adsorption of light diatomic gases on a free monolayer of h-BN, changing the molecule", "Adsorption of H2 on layered materials, changing the material"], "definition": "The energy of the slab with one adsorbate, less those of the relaxed clean slab and the free adsorbate, so that a negative one means binding. It has no zero-point, thermal or spin–orbit term.", "method": "Plane-wave PAW DFT, with a dipole correction and Gaussian smearing of 0.01 eV, extrapolated to none. r²SCAN+rVV10 relaxed the slabs at a cutoff of 570 eV with the Γ point. rev-vdW-DF2, RPBE-D3, HSE06-D3 and ωB97M-V are self-consistent single points on those structures, at 510 eV (570 for ωB97M-V). D3 is the dftd3 library's, with zero damping for RPBE and Becke–Johnson damping for HSE06. The free adsorbate is in a box, at Γ. The DFT code's cutoffs are the middle of a smooth edge, and its single points have its search for lower electronic states. The slab's runs have no spin, and that with the adsorbate was tested for a magnetic state.", "slab": "The sheet has the bulk crystal's lattice, and one atom is held so that it can't drift. Its cell has 25 B and 25 N, and one adsorbate on one side, which is 0.74 per nm².", "search": "The learned potential PET-MAD with D3 proposed poses from 80 starts and 24 further moves. DFT took a few steps in 3 trials, and went on to relax 3. The search was for the whole molecule, and didn't look for its reactions, whose products may lie much lower. Starts were put in contact, so a barrier may lie between the gas and a structure here.", "known_errors": "Against 9 measured energies of hydrocarbons, N₂ and CO on graphite or graphene, r²SCAN+rVV10 passed our check. It missed them by 0.01 eV on average (3% of their mean), and changes between like cases by 0.02 eV (7%). The other methods' errors in the energies were 6% in rev-vdW-DF2 and 6% in RPBE-D3. No other layered crystal was checked, so this case counts as unchecked. In 76 adsorptions of molecules on silicon and, less often, its oxide and nitride, mostly weak ones, the mean differences from our values corrected to CCSD(T) were 8% (0.05 eV) for r²SCAN+rVV10, 10% for rev-vdW-DF2, 12% for ωB97M-V, 15% for RPBE-D3 and 17% for HSE06-D3. In 70 random cases, two searches that were at least as thorough as this one differed by over 0.05 eV in five (by up to 1.2 eV, or about 50%), and in a sixth only one of them found a minimum with the molecule whole. So a lower structure is missed in a few per cent or more. In 25 cases, 1.3 to 2 times the area moved the energy by 0.02 eV on average (1%), and 0.19 at most. In 27 cases on nine crystalline faces, a slab half as thick again moved it by 0.01 eV on average (1%) and 0.08 at most, but on rutile TiO₂(110) the thickness moved it by up to 0.3 eV (12%).", "adsorption_energy_eV": {"r²SCAN+rVV10": -0.04, "rev-vdW-DF2": -0.05, "RPBE-D3": -0.06, "HSE06-D3": -0.06, "ωB97M-V": -0.05}, "agreement": "The 5 functionals agree on the sign. They span 0.02 eV, where r²SCAN+rVV10's value is nearly zero.", "in_r²SCAN+rVV10": {"geometry": {"about": "A bond here is a distance within 0.4 Å of the sum of two covalent radii, or 0.3 Å with H.", "binding": "No atom of it is within bonding distance of the surface, and it has no ordinary hydrogen bond.", "pair_that_comes_nearest_to_a_bond_ang": {"adsorbate H to surface B": 3.12}, "height_of_its_lowest_H_over_the_outermost_B_and_N_ang": 2.84, "its_most_changed_bonds_free_and_adsorbed_ang": {"H–H": [[0.741, 0.743]]}, "largest_move_in_the_slab_but_for_H_ang": {"N": 0.01}, "shortest_distance_to_its_periodic_images_ang": 11.96}, "parts_of_the_energy_eV": {"straining_the_slab": 0.0, "straining_the_adsorbate": 0.0, "joining_the_two_in_those_shapes": -0.04}, "rVV10's_term_within_the_whole_eV": -0.03, "bader_charges_e": {"net_on_the_adsorbate's_atoms": 0.0}, "dipole_of_the_free_adsorbate_debye": 0.0, "shift_of_the_vacuum_level_on_adsorption_eV": 0.0, "vibrations": {"about": "Harmonic and unscaled. The slab is fixed. Modes against the surface are rough, and those under 100 cm⁻¹ aren't listed.", "free_per_cm": [4434], "adsorbed_per_cm": [4404, 153], "change_of_zero_point_energy_on_adsorption_eV": 0.02}, "structure": {"about": "In Å, from the slab's nearest atom, with z along the outward normal.", "cell_ang": [[12.503, 0.0, 0.0], [-6.251, 10.828, 0.0], [0.0, 0.0, 17.0]], "adsorbate": ["H 0.88 -0.52 2.85", "H 1.41 -0.85 3.24"], "nearest_atoms_of_the_slab": ["N 0.00 0.00 0.00", "B 0.00 -1.44 -0.01", "B 1.25 0.72 0.00", "N 1.25 -2.17 -0.01", "N 2.50 0.00 -0.01", "B 2.50 -1.44 -0.01", "B -1.25 0.72 0.00", "N -1.25 -2.17 0.00", "N 1.25 2.17 0.00", "N 3.75 -2.17 0.00"]}}, "orbital_levels_from_the_vacuum_eV": {"about": "A thin slab's edges differ from a thick crystal's, and may be those of either face. An empty level within 1.2 eV of the vacuum is left out.", "r²SCAN+rVV10": {"clean_slab_over_the_whole_zone": {"highest_filled": -6.03}, "free_adsorbate": {"highest_filled": -10.78}, "clean_slab_on_the_mesh": {"highest_filled": -6.44}, "with_the_adsorbate_on_the_mesh": {"highest_filled": -6.44, "shares_of_those_on_the_adsorbate": [0.0]}}, "HSE06": {"clean_slab_over_the_whole_zone": {"highest_filled": -6.57}, "free_adsorbate": {"highest_filled": -11.59}, "clean_slab_on_the_mesh": {"highest_filled": -7.0}, "with_the_adsorbate_on_the_mesh": {"highest_filled": -7.01, "shares_of_those_on_the_adsorbate": [0.0]}}}, "runs_below": "They are those on the slab with its adsorbate, and any that ran out of memory. The references' had like inputs, and are left out with their warnings. The first steps were stopped after six on purpose, which the DFT code can call a failure.", "run_times": ["search for poses with the learned potential PET-MAD-S 1.6.0 and D3 (52 atoms): 392 s on 16 vCPUs (AMD EPYC).", "r²SCAN+rVV10 first steps from several poses in the DFT code (52 atoms): 153 s on 8 vCPUs (Intel Xeon).", "r²SCAN+rVV10 relaxation, 4 runs (52 atoms): 17 to 88 s each on 8 vCPUs (AMD EPYC, Intel Xeon).", "r²SCAN+rVV10 forces at displaced structures, for vibrations, in the DFT code (52 atoms): 315 s on 8 vCPUs (Intel Xeon).", "r²SCAN+rVV10 single point, 2 runs (52 atoms): 35 to 73 s each on 8 vCPUs (AMD EPYC).", "rev-vdW-DF2 and RPBE single points (52 atoms): 15 s on 8 vCPUs (AMD EPYC).", "HSE06 single point (52 atoms): 154 s on 8 vCPUs (Intel Xeon).", "ωB97M-V single point (52 atoms): 190 s on 8 vCPUs (AMD EPYC)."]}